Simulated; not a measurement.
{"formula": "MgB2C2", "space_group": "Cmce", "property": "point defect", "of": {"defect": "Li on Mg's site", "site": ["Mg", "8f", 0, 0.221, 0.4893]}, "method": {"name": "HSE06 supercell at one k-point, with the atoms held where r²SCAN left them after a search in PBEsol, and corrected for its size", "program": "VASP 6.6.1, with our DFT code for the band gap and the permittivities, our DFT code for the step to the valence-band top, and pydefect 0.10.1 for the correction", "known_error": "Only two deep acceptors' levels were checked, which were 0.06 and 0.13 eV deeper than measured. Any check of this hybrid's levels against measurement, here or in the notes, used r²SCAN's step from the supercell's highest filled level to the valence-band top. None was repeated with the hybrid's own step, which is used here. That step is calculated in our DFT code, and is taken to be the same in VASP."}, "notes": ["Only the nearest neighbours are listed, so longer bonds may be left out.", "A shallow level's depth isn't the hybrid's own, since the model takes its mass and permittivity from the study in r²SCAN.", "The remaining notes are on the crystal's structure and ground state.", "The gap in r²SCAN is typically 20 to 30% too narrow, by our tests."], "caution": "Some of these results are doubtful; see the notes after them.", "values": {"host_band_gap_eV": 1.89, "stable_charges": null, "transition_levels": [{"charges": "0/-1", "above_valence_band_eV": 0.06, "below_conduction_band_eV": 1.83, "kind": "shallow acceptor"}]}, "structure": {"cell": {"a": 10.881, "b": 9.429, "c": 7.413}, "sites": [["Mg", "8d", 0.1523, 0, 0], ["Mg", "8f", 0, 0.221, 0.4893], ["B", "8e", 0.25, 0.0941, 0.25], ["B", "8f", 0, 0.0883, 0.2242], ["B", "16g", 0.1278, 0.1592, 0.7448], ["C", "8e", 0.25, 0.4267, 0.25], ["C", "8f", 0, 0.0795, 0.7696], ["C", "16g", 0.1245, 0.1746, 0.2238]], "relaxed_in": "r²SCAN", "starting_structure": "a calculated one from the Materials Project"}, "ground_state": {"method": "r²SCAN", "program": "our DFT code", "energy_above_hull_meV_per_atom": 0, "magnetic_order": "none"}, "notes_on_the_results": {"notes": ["Charges from +1 to −1 were calculated, in a supercell of 120 atoms whose images lie 10.3 Å apart. There, at one mean-value k-point, away from Γ, VASP relaxed seven defect structures with PBEsol, and then, with r²SCAN, the best at each charge that the defect held. A relaxation stops, often at its first step in the second functional, once it is predicted to gain under 4 meV more in the first or 8 meV in the second, and that gain is counted. One that runs out of steps may have up to 50 meV left. The size correction (after Kumagai and Oba) uses a static permittivity of 9.4 to 14.5 by axis. Of two sites it is on the one that is lowest at a charge of −1, by 0.13 eV in PBEsol. Its other charges were started only there, and on another site its levels may differ.", "VASP then ran HSE06 on two of the defect's structures and on the perfect cell, with the atoms held. Those are the states that were stable in r²SCAN or might become so, and the hybrid hasn't tested any other charge. The valence-band top is the perfect cell's highest level, moved by HSE06's own step from its k-point to the true top, and the gap of 1.9 eV is HSE06's by our DFT code. The step from the perfect cell's highest filled level to the valence-band top is 0.09 eV, by two HSE06 runs in our DFT code on r²SCAN's structures: the perfect supercell at its one k-point, and the crystal's own cell on a k-mesh. Having only one k-point shifts that level, usually downwards through the exact exchange, and counting the step from it cancels that error.", "The level (0/−1) is shallow: no deeper state of its hole was found, and a hydrogen-like model with a calculated band mass of 0.65 free-electron masses binds it by roughly 0.056 eV.", "Counting from the valence-band top, the study from r²SCAN's energies, in the same gap, has (0/−1) shallow, about 0.056 eV from the valence-band top by a hydrogen-like model.", "At a charge of −1, it has 6 B at 2.34 to 2.54 Å, 6 C at 2.43 to 2.56 Å and 2 Mg at 3.01 Å, where Mg had 6 B at 2.33 to 2.55 Å, 6 C at 2.41 to 2.49 Å and 2 Mg at 3.11 Å.", "In HSE06 some of the charge is in a band at a charge of 0, so that state is left out.", "These further numbers aren't settled. A state at a charge of 0 isn't counted, since some of the charge is in a band. If it is counted, then by HSE06's own states, at 0 and −1, (0/−1) lies 0.24 eV above the valence-band top. The energy of so spread a hole depends on the cell. At its one k-point, the perfect crystal's highest filled level lies 0.09 eV below the valence-band top, and the hole gains up to 0.11 eV by exchange with itself.", "This study doesn't settle the stable charges, so no value is given for them."]}, "run_times": {"this_property": ["Our DFT code, r²SCAN single point (40 atoms, 32 k-points): 12 s on 4 vCPUs (AMD EPYC).", "Our DFT code, HSE06 single point with band energies (40 atoms, 48 k-points, bands at 3 k-points): 4.1 min on 16 vCPUs (AMD EPYC).", "Our DFT code, r²SCAN single point with band energies (40 atoms, 48 k-points, bands at 4 k-points): 7 s on 16 vCPUs (AMD EPYC).", "Our DFT code, r²SCAN DFPT Γ-point phonons, permittivity and Born charges with their ground state (40 atoms, 72 k-points, further k-points of its own for the field's response): 3.1 min on 16 vCPUs (AMD EPYC).", "pydefect, finite-size charge corrections, 7 runs: 2 to 3 s each on 4 vCPUs, summing to 16 s.", "Our DFT code, HSE06 single point of the perfect supercell for the step to the valence-band top (120 atoms, 1 k-point): 35 s on 16 vCPUs (Intel Xeon).", "Our DFT code, HSE06 single point with band edges for the step to the valence-band top (40 atoms, 64 k-points): 70 s on 16 vCPUs (Intel Xeon).", "Its runs, timed or not, include those on the perfect crystal, and the semilocal search for the defect's structures."]}}